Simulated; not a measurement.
{"formula": "Cs2LiLaCl6", "space_group": "Fm-3m", "property": "band gap", "method": {"name": "HSE06, without phonons or spin–orbit coupling, but for the values that name the coupling", "program": "dft"}, "structure": {"cell": {"a": 10.617}, "sites": [["Cs", "8c", 0.25, 0.25, 0.25], ["Li", "4a", 0, 0, 0], ["La", "4b", 0.5, 0.5, 0.5], ["Cl", "24e", 0.2401, 0, 0]], "relaxed_in": "r²SCAN+rVV10", "starting_structure": "a calculated one from the Materials Project"}, "values": {"band_gap_eV": 6.32, "gap_type": "direct", "valence_top_at": "Γ", "conduction_bottom_at": "Γ", "least_direct_gap_eV": 6.32, "band_gap_with_spin_orbit_eV": 6.24}, "ground_state": {"method": "r²SCAN+rVV10", "program": "dft", "energy_above_hull_meV_per_atom": 14, "band_gap_eV": 5.23, "magnetic_order": "none"}, "notes_on_the_results": {"notes": ["The gap with spin–orbit coupling is HSE06's, less the 0.08 eV that the coupling takes from the gap in r²SCAN on this structure."], "on_the_method": {"known_error": "In our tests on 19 halides to which it gave over 6 eV, HSE06 was 2 eV narrower than the measured gap on average."}}, "run_times": {"this_property": ["HSE06 single point with band energies (10 atoms, 16 k-points, bands at 2 k-points): 11 s on 16 vCPUs (Intel Xeon).", "r²SCAN single point, 2 runs (10 atoms): 6 s (3×3×3 k-mesh) and 8 s (5×5×5 k-mesh) on 4 vCPUs (Intel Xeon).", "r²SCAN single point with band energies, 2 runs (10 atoms, 3×3×3 k-mesh): 6 s (bands at 2 k-points) and 9 s (bands at 20 k-points) on 4 vCPUs (Intel Xeon).", "r²SCAN+SOC single point with band energies (10 atoms, 3×3×3 k-mesh, with a search for the band edges over many further k-points): 5 s on 16 vCPUs (Intel Xeon).", "Together these used 6.2 vCPU-minutes.", "Of these, the runs added for a study of the band edges with spin–orbit coupling (methods run: r²SCAN, r²SCAN+SOC) used 3.3 vCPU-minutes.", "A calculation may also rest on runs that weren't added for it."]}}